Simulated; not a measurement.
{"guest": "Cl", "face": "CoSi₂(111)", "about": "Cl on the face and between the atoms under it. That bears on whether it gathers at the face of a growing film of CoSi2, or is buried in it. The face was cut from the crystal with a = 5.35 Å, with Si outermost. ", "coverage": "1 Cl atom in the cell, or 2.0 on each nm²", "method": "Plane-wave PAW DFT in VASP 6.6.1, with its usual datasets at 450 eV. rev-vdW-DF2 made the structures, from the proposals of the learned potential PET-MAD. RPBE, BEEF-vdW and r²SCAN+rVV10 are single points on those, with all lengths scaled to each one's own lattice. The face is an ideal one, in a small cell with no other defect, and energies are electronic unless they say otherwise. The slab is Co16Si32, 10.7 Å thick with its lowest 12 atoms held, in a cell of 0.50 nm² by 24.3 Å. Its k-mesh is 3×3 for structures and 5×5 for energies, which are extrapolated from a Gaussian smearing of 0.2 eV, and have a dipole correction. The slab's runs have no spin, and each state was tested for a magnet from one start in rev-vdW-DF2. Against rev-vdW-DF2's, lengths are +0.7% in RPBE, +0.2% in BEEF-vdW, -0.7% in r²SCAN+rVV10. A depth is measured from the surface that a ball of radius 4 Å traces as it rolls over the film's nuclei. An atom is on the face where that is negative, shallow down to 2.58 Å, and deep from there to 5.16 Å.", "search": "PET-MAD relaxed 71 starts of the atom, on the face and under it, and found 9 minima that leave the other atoms on their sites. DFT relaxed the lowest few of each zone, and also started in up to three shallow holes where PET-MAD has no minimum. A zone's state is the lowest that ended there. Any structure in which whole planes of the film had slid was set aside, even if lower, since these values are for the unfaulted film. PET-MAD then tried 20 bands between near minima, and 48 pushes of the atom. A top is the highest saddle that DFT converged on the lowest route that was found between two states, and was followed down on both sides. A route may begin at any site on the face whose depth is less than −0.8 Å, since moves along the face are taken to be easier. A lower state or route may exist, and a hop this near the face needn't have the bulk's barrier. Last, as a test, each buried state with a film atom over 0.6 Å off its clean site was shaken at random, by about 0.08 Å an atom, and relaxed again. One such shake can miss an unstable state.", "known_errors": ["Our check against measurements, mostly quoted ones, had only lone atoms in pure metals, with no halogen and only two on a lattice site. It added the interstitials' zero-point energies. For the deepest H's energy against the enthalpy of solution in the bulk, in 14 cases (H), rev-vdW-DF2 was off by a mean 0.11 eV (24% of their mean size), and by 21% in the changes between them, which met our mark. The first figure is 42% in RPBE, 52% in BEEF-vdW and 23% in r²SCAN+rVV10. For the face's state against the deepest, beside the enthalpy of segregation, in 15 cases (C, S, Si and H), rev-vdW-DF2 was off by a mean 0.29 eV (23% of their mean size), and by 56% in the changes between them, which missed our mark. The first figure is 25% in RPBE, 25% in BEEF-vdW and 30% in r²SCAN+rVV10. Those on a lattice site were off by 0.70 eV (50%) and 0.75 eV (79%), against measurements that we had marked beforehand as weak.", "For the barriers against measured ones, most of which are of diffusion in the bulk and were set beside the inner hop's, in 15 cases (C, H, N and O), rev-vdW-DF2 was off by a mean 0.24 eV (18% of their mean size), and by 34% in the changes between them, which missed our mark. The first figure is 17% in RPBE, 19% in BEEF-vdW and 19% in r²SCAN+rVV10.", "In random samples, the differences between a case's states and tops moved by a mean 0.01 eV (1% of their mean size) and at most 0.10 eV, in 174 cases, with two more k-points each way in rev-vdW-DF2. Lone atoms' formation energies then moved by a mean 0.01 eV (1% of their mean size) and at most 0.14 eV, in 171 cases. The Bader charges' grid wasn't tested.", "Our DFT code, a second code with its own datasets, differed on the energies between states and tops by a mean 0.02 eV (1% of their mean size) and at most 0.14 eV, in 122 cases, and in r²SCAN+rVV10 by a mean 0.02 eV (1% of their mean size) and at most 0.15 eV, in 122 cases. It didn't repeat the formation energies.", "On lattice sites, a larger slab moved those differences in rev-vdW-DF2 by a mean 0.11 eV (13% of their mean size) and at most 0.53 eV, in 18 cases, and the formation energies by a mean 0.09 eV (5% of their mean size) and at most 0.59 eV, in 20 cases.", "Between the atoms, a larger slab moved those differences in rev-vdW-DF2 by a mean 0.08 eV (4% of their mean size) and at most 0.37 eV, in 9 cases, and the formation energies by a mean 0.05 eV (4% of their mean size) and at most 0.20 eV, in 9 cases.", "With three times the starts, on the same potential, 1 of 119 states and 1 of 15 tops were new or over 0.05 eV lower."], "states": {"on the face": {"formation_energy_eV": {"from": "HCl less ½ H2, in the gas", "rev-vdW-DF2": -0.95, "RPBE": -0.68, "BEEF-vdW": -0.94, "r²SCAN+rVV10": -1.0, "range": "0.32 eV, 36% of their mean size", "signs": "agree"}, "in_rev-vdW-DF2": {"depth_Å": -2.1, "height_over_the_clean_face's_outermost_atoms_Å": 2.11, "nearest_neighbours_Å": {"Si": [2.1]}, "bader_charge_e": -0.69, "largest_move_of_a_film_atom_Å": 0.07, "strain_energy_of_the_film_without_its_guests_on_the_structures_mesh_eV": 0.08, "wavenumbers_cm-1": "60 75 313", "it_and_its_neighbours_Å": "Cl 0.00 0.00 2.11; Si 0.00 0.00 0.01"}}, "shallow": {"formation_energy_eV": {"from": "HCl less ½ H2, in the gas", "rev-vdW-DF2": 5.11, "RPBE": 5.77, "BEEF-vdW": 5.48, "r²SCAN+rVV10": 5.8, "range": "0.69 eV, 12% of their mean size", "signs": "agree"}, "energy_over_that_on_the_face_eV": {"rev-vdW-DF2": 6.06, "RPBE": 6.44, "BEEF-vdW": 6.41, "r²SCAN+rVV10": 6.8, "range": "0.74 eV, 12% of their mean size", "signs": "agree"}, "in_rev-vdW-DF2": {"depth_Å": 1.53, "height_over_the_clean_face's_outermost_atoms_Å": -1.63, "nearest_neighbours_Å": {"Co": [2.06], "Si": [2.13, 2.16]}, "bader_charge_e": -0.94, "largest_move_of_a_film_atom_Å": 0.82, "strain_energy_of_the_film_without_its_guests_on_the_structures_mesh_eV": 3.75, "wavenumbers_cm-1": "204 321 375", "it_and_its_neighbours_Å": "Cl 0.00 0.00 -1.63; Co 0.45 1.07 0.07; Si 0.56 -2.05 -1.53; Si 0.57 0.84 -3.53"}}, "deep": {"formation_energy_eV": {"from": "HCl less ½ H2, in the gas", "rev-vdW-DF2": 4.8, "RPBE": 5.37, "BEEF-vdW": 5.14, "r²SCAN+rVV10": 5.43, "range": "0.63 eV, 12% of their mean size", "signs": "agree"}, "energy_over_that_on_the_face_eV": {"rev-vdW-DF2": 5.76, "RPBE": 6.05, "BEEF-vdW": 6.08, "r²SCAN+rVV10": 6.43, "range": "0.67 eV, 11% of their mean size", "signs": "agree"}, "in_rev-vdW-DF2": {"depth_Å": 3.07, "height_over_the_clean_face's_outermost_atoms_Å": -3.26, "nearest_neighbours_Å": {"Co": [2.04], "Si": [2.13, 2.14]}, "bader_charge_e": -0.94, "largest_move_of_a_film_atom_Å": 0.9, "strain_energy_of_the_film_without_its_guests_on_the_structures_mesh_eV": 3.95, "wavenumbers_cm-1": "183 365 418", "it_and_its_neighbours_Å": "Cl 0.00 0.00 -3.26; Co -2.01 -0.20 -3.52; Si 1.13 -1.66 -2.55; Si 1.09 1.20 -4.67"}}}, "barriers": {"rates": "By transition-state theory for one atom, at kT/h over the highest in free energy of the top and the two states, with no tunnelling or count of equivalent paths. Only that atom vibrates, harmonically and as in rev-vdW-DF2, with modes under 50 cm⁻¹ raised to that. At a top it has the two modes across its own motion.", "°C": [200, 300, 400], "from the face to the shallow state": {"route": "PET-MAD's route has 2 saddles, of which DFT tried the highest 2. DFT tried the tops of 2 routes.", "inward": {"barrier_eV": {"rev-vdW-DF2": 6.07, "RPBE": 6.44, "BEEF-vdW": 6.42, "r²SCAN+rVV10": 6.8, "range": "0.73 eV, 11% of their mean size"}, "rev-vdW-DF2_zero_point_change_to_the_top_eV": 0.01, "rev-vdW-DF2_prefactor_at_300_°C_per_s": "6.3e+11", "log10_rate_constant_per_s": {"rev-vdW-DF2": [-52.9, -41.6, -33.7], "RPBE": [-56.9, -44.9, -36.5], "BEEF-vdW": [-56.6, -44.7, -36.3], "r²SCAN+rVV10": [-60.7, -48.1, -39.2], "range": [7.8, 6.5, 5.5]}}, "outward": {"no_single_barrier_or_rate": "In rev-vdW-DF2 on the structures' mesh, the route passes a minimum 4.75 eV under this state, at a depth of -2.1 Å, from which it has to climb 0.58 eV. That minimum would hold the atom, and the top's height wouldn't give the time that this way takes.", "top_over_this_state_eV": {"rev-vdW-DF2": 0.01, "RPBE": 0.0, "BEEF-vdW": 0.01, "r²SCAN+rVV10": 0.0, "range": "0.01 eV, of values near zero"}}, "top_in_rev-vdW-DF2": {"depth_Å": 1.48, "height_over_the_clean_face's_outermost_atoms_Å": -1.59, "nearest_neighbours_Å": {"Co": [2.06], "Si": [2.13, 2.17]}, "bader_charge_e": -0.95, "largest_move_of_a_film_atom_Å": 0.84, "strain_energy_of_the_film_without_its_guests_on_the_structures_mesh_eV": 3.83, "wavenumbers_cm-1": "235 325", "it_and_its_neighbours_Å": "Cl 0.00 0.00 -1.59; Co 0.50 1.13 0.06; Si 0.48 -2.07 -1.52; Si 0.52 0.80 -3.53"}, "minima_on_its_two_sides_in_rev-vdW-DF2": {"outer": {"is": "with one of the film's atoms moved by over 1.5 Å", "depth_Å": -2.01, "eV_against_the_top_on_the_structures_mesh": -4.65}, "inner": {"is": "shallow", "depth_Å": 1.53, "eV_against_the_top_on_the_structures_mesh": 0.0}}}, "from the shallow state to the deep state": {"route": "PET-MAD's route has 3 saddles, of which DFT tried the highest 1.", "inward": {"no_single_barrier_or_rate": "In rev-vdW-DF2 on the structures' mesh, the route passes a minimum 1.80 eV under this state, at a depth of 2.1 Å, from which it has to climb 1.54 eV. That minimum would hold the atom, and the top's height wouldn't give the time that this way takes.", "top_over_this_state_eV": {"rev-vdW-DF2": 0.09, "RPBE": 0.08, "BEEF-vdW": 0.11, "r²SCAN+rVV10": 0.05, "range": "0.06 eV, of values near zero"}}, "outward": {"no_single_barrier_or_rate": "In rev-vdW-DF2 on the structures' mesh, the route passes a minimum 1.54 eV under this state, at a depth of 2.1 Å, from which it has to climb 1.88 eV. That minimum would hold the atom, and the top's height wouldn't give the time that this way takes.", "top_over_this_state_eV": {"rev-vdW-DF2": 0.39, "RPBE": 0.47, "BEEF-vdW": 0.45, "r²SCAN+rVV10": 0.43, "range": "0.08 eV, 18% of their mean size"}}, "top_in_rev-vdW-DF2": {"depth_Å": 1.83, "height_over_the_clean_face's_outermost_atoms_Å": -1.96, "nearest_neighbours_Å": {"Co": [2.09, 2.37], "Si": [2.12, 2.19, 2.53]}, "bader_charge_e": -0.96, "largest_move_of_a_film_atom_Å": 0.76, "strain_energy_of_the_film_without_its_guests_on_the_structures_mesh_eV": 3.66, "wavenumbers_cm-1": "262 281", "it_and_its_neighbours_Å": "Cl 0.00 0.00 -1.96; Co 0.60 0.74 -0.10; Si 0.74 0.87 -3.74; Si 0.73 -1.88 -1.11; Co 0.67 -1.46 -3.71; Si -1.35 2.01 -1.23"}, "minima_on_its_two_sides_in_rev-vdW-DF2": {"outer": {"is": "shallow", "depth_Å": 1.54, "eV_against_the_top_on_the_structures_mesh": -0.08}, "inner": {"is": "with one of the film's atoms moved by over 1.5 Å", "depth_Å": 2.14, "eV_against_the_top_on_the_structures_mesh": -1.88}}}}, "doubts": ["Some of these results are doubtful; see the notes after them."], "notes_on_the_results": {"doubts": ["The shallow state isn't the lowest that was found. A structure with one of the film's atoms moved by over 1.5 Å lies 1.80 eV lower, in rev-vdW-DF2 on the structures' mesh, and such structures weren't sought for themselves.", "The deep state has a whole plane of the film shifted sideways by 0.4 Å, so its energy may depend on the slab's size.", "The top before the shallow state is mainly a motion of other atoms than the one that goes in, so its prefactors are rough."]}, "run_times": ["rev-vdW-DF2 single points on a crystal at several volumes in VASP (3 atoms): 390 s on 16 vCPUs (AMD EPYC).", "RPBE single points on a crystal at several volumes in VASP (3 atoms): 37 s on 16 vCPUs (AMD EPYC).", "BEEF-vdW single points on a crystal at several volumes in VASP (3 atoms): 445 s on 16 vCPUs (AMD EPYC).", "r²SCAN+rVV10 single points on a crystal at several volumes in VASP (3 atoms): 148 s on 16 vCPUs (AMD EPYC).", "a search with the learned potential PET-MAD, 6 runs (48 to 49 atoms): 23 to 2,632 s each on 16 vCPUs (AMD EPYC, Intel Xeon).", "rev-vdW-DF2 relaxation of a slab in VASP, with the learned potential PET-MAD choosing the steps, 18 runs (48 to 49 atoms): 199 to 1,691 s each on 16 vCPUs (AMD EPYC, Intel Xeon).", "rev-vdW-DF2 single point on a slab in VASP, with Bader's charges by critic2, 8 runs (48 to 49 atoms): 234 to 617 s each on 16 vCPUs (AMD EPYC, Intel Xeon).", "RPBE, BEEF-vdW and r²SCAN+rVV10 single points on a slab in VASP, 7 runs (48 to 49 atoms): 902 to 2,322 s each on 16 vCPUs (AMD EPYC, Intel Xeon).", "rev-vdW-DF2 test for spin in VASP (48 atoms): 543 s on 16 vCPUs (Intel Xeon).", "rev-vdW-DF2 test for spin, force constants of a guest, and single point without it in VASP, 6 runs (49 atoms): 526 to 2,288 s each on 16 vCPUs (AMD EPYC, Intel Xeon).", "rev-vdW-DF2 search for a saddle in VASP, with the learned potential PET-MAD choosing the steps, 4 runs (49 atoms): 567 to 809 s each on 16 vCPUs (AMD EPYC, Intel Xeon).", "rev-vdW-DF2 relaxations from a saddle's two sides in VASP, with the learned potential PET-MAD choosing the steps, 4 runs (49 atoms): 1,091 to 1,846 s each on 16 vCPUs (AMD EPYC, Intel Xeon).", "rev-vdW-DF2 band between two minima in VASP, with the learned potential PET-MAD choosing the steps, 3 runs (49 atoms): 2,723 to 5,588 s each on 32 vCPUs (AMD EPYC).", "rev-vdW-DF2 relaxation of a molecule, and its single points in four functionals, in VASP, 2 runs (2 atoms): 132 to 182 s each on 16 vCPUs (AMD EPYC)."]}